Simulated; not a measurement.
{"fragment": "COH", "formula": "CHO", "face": "CsCl-type RuSi(110)", "about": "Part of a network of reactions for the thermal atomic layer deposition of RuSi on itself. The slab was cut from the crystal at rev-vdW-DF2's lattice (a = 2.931 Å), and is 6.3 Å thick, with its lowest 50% of atoms held and Ru and Si outermost. In rev-vdW-DF2 it had the lowest surface energy of 8 endings of 5 low-index faces that aren't polar, each in its smallest cell, at chemical potentials midway between those of the film's equilibria with its two neighbouring solids. In rev-vdW-DF2's tests of this slab with Cl, CO and an adatom, a finer k-mesh than the energies' moved an energy of adsorption by up to 0.03 eV (1.5%), a wider cell (where the site was the same) by 0.02 eV (1.1%), and more held layers by 0.04 eV (2.2%), where the percentages are of those energies' mean size. The film is taken to be this form of the crystal, though it may grow in another, or be amorphous.", "method": "Plane-wave PAW DFT. rev-vdW-DF2 made the structures and vibrations, from starts that learned potentials proposed, and r²SCAN+rVV10, optB88-vdW and RPBE are single points on those structures. optB88-vdW is close kin to rev-vdW-DF2, so their agreement shows little, and RPBE has no dispersion, so it binds large fragments too weakly. A star marks what is adsorbed. Each fragment is alone in its cell on a clean face, where a film that grows is crowded and rough. Energies are electronic, with no zero-point energy unless they say so. The slab is Ru32Si32, with its lowest 32 atoms held, in a cell of 0.97 nm² by 22.5 Å, with a dipole correction. Its k-mesh is 2×2 shifted for structures and 3×3 for energies, which are extrapolated from a Gaussian smearing of 0.2 eV. Each energy had a search for lower electronic states. rev-vdW-DF2's also tested for a magnet, and the other methods have spin only where it found one. Free molecules and solids were relaxed in rev-vdW-DF2 too, in cells and meshes of their own, and each method has one cutoff for them and the slab. Atoms count as bonded within 1.22 times the sum of their covalent radii plus 0.1 Å, and hollows of different stacking aren't told apart. Wavenumbers are with the slab held still, so by the reduced mass the stretch of a bond to one of its atoms is too low, by up to about half where that atom is much the lighter.", "search": "The learned potential PET-MAD relaxed 40 starts, which were made by docking it at random sites. It then tried 16 changes to the lowest. Another learned potential relaxed 48 more starts. DFT relaxed 3 of the proposed structures.", "known_errors": ["Against 9 binding energies of H, O and small molecules on Ru, Rh and Ir, derived from measurements, the mean absolute error was 0.33 eV (29% of the mean size) in rev-vdW-DF2, 0.49 (43%) in r²SCAN+rVV10, 0.33 (29%) in optB88-vdW and 0.29 (25%) in RPBE. In rev-vdW-DF2, all of them were too strong. RPBE's error is mostly that of NH₃ and two alkanes, which it binds too weakly or not at all. In rev-vdW-DF2, 7 differences between them of over 0.2 eV (0.61 on average) were 25% off, and 100% had the right sign. So rev-vdW-DF2 missed our pass mark (0.2 eV and 25%, with differences under 50% off and 85% right in sign). Trends between faces are barely tested. No measured case had a halogen, a precursor or a large ligand, or was on Mo or a compound.", "A random 75 early fragments were searched again, about three times as hard and from another seed. In rev-vdW-DF2 that found a state over 0.1 eV lower (3% of a mean formation energy) in 6 of them, by at most 0.8 eV. The larger ones among them had had about 50 to 65 starts on PET-MAD, where later ones have 112."], "formation_energy_eV": {"reaction": "CH4(g) + H2O(g) → COH* + 2.5 H2(g)", "rev-vdW-DF2": 2.01, "r²SCAN+rVV10": 2.24, "optB88-vdW": 2.02, "RPBE": 2.73, "range": "0.72 eV, 32% of their mean size (0.23 eV without RPBE)", "signs": "agree"}, "in_rev-vdW-DF2": {"bonded": "C to 2 Ru and 1 Si", "bonds_to_the_slab_Å": {"C1–Si(s)": [1.86], "C1–Ru(s)": [2.08, 2.08]}, "own_bonds_Å": {"C1–O2": 1.35, "O2–H3": 0.98}, "bader_charge_e": -0.89, "bader_charges_e": {"C1": -0.39, "O2": -1.06, "H3": 0.56}, "work_function_eV": {"clean": 5.14, "with_it": 4.96}, "d_band_centre_of_the_bonded_atoms_when_clean_eV": -1.33, "largest_move_of_a_slab_atom_Å": 0.31, "wavenumbers_cm-1": "142 172 255 366 423 579 1126 1236 3521", "poses_and_their_eV_above_it_on_the_structures_mesh": [["C to 2 Ru and 1 Si", 0.0], ["C to 2 Ru and 1 Si", 0.07], ["C to 2 Ru and 2 Si", 0.53]], "structure_Å": "C1 0.00 0.00 1.05; O2 0.04 -0.03 2.40; H3 0.82 -0.57 2.68; Si(s) -1.26 0.89 0.02; Ru(s) -0.06 -1.73 -0.11; Ru(s) 1.61 0.63 -0.11"}, "run_times": ["a search for a fragment's poses with the learned potential PET-MAD (67 atoms): 89 s on 16 vCPUs (AMD EPYC).", "relaxations with a learned potential, and not DFT (67 atoms): 11 s on one shared H100.", "rev-vdW-DF2 relaxation of a slab, 4 runs (64 to 67 atoms): 22 to 69 s each on 16 vCPUs (AMD EPYC).", "rev-vdW-DF2 single point on a slab, with a search for lower electronic states, 3 runs (64 to 67 atoms): 13 to 204 s each on 16 vCPUs (AMD EPYC).", "r²SCAN+rVV10 single point on a slab, with a search for lower electronic states, 2 runs (64 to 67 atoms): 57 to 101 s each on 16 vCPUs (AMD EPYC).", "optB88-vdW single point on a slab, with a search for lower electronic states, 2 runs (64 to 67 atoms): 25 to 45 s each on 16 vCPUs (AMD EPYC).", "RPBE single point on a slab, with a search for lower electronic states, 2 runs (64 to 67 atoms): 15 to 40 s each on 16 vCPUs (AMD EPYC).", "rev-vdW-DF2 force constants of an adsorbate by finite differences in the DFT code (67 atoms): 200 s on 16 vCPUs (AMD EPYC)."]}